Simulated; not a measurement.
{"formula": "FeBr3", "space_group": "R-3", "property": "effective masses", "method": {"name": "r²SCAN+U+rVV10 without spin–orbit coupling or phonons, as the bare bands' conductivity masses, averaged over each edge's carriers at 300 K", "program": "The DFT code and BoltzTraP2 26.3.1"}, "notes": ["A carrier's mass is the harmonic mean over directions.", "The distance to the next band is the least at one k-point, among the states within 0.1 eV of the edge.", "Spin–orbit coupling splits a degenerate valence top, and can make the holes' density-of-states mass lighter.", "The moments are held in their order, which a real crystal may have lost at 300 K. Another order, even of nearly the same energy, can halve or double a heavy mass.", "Values are capped at 50 mₑ. A heavier mass is only rough, and the interpolation's noise can make it far too light.", "These masses can depend strongly on the U, and with the same U two codes differed by a quarter in one of our tests. Real carriers in such a crystal may hop as small polarons, which are left out.", "The remaining notes are on the crystal's structure and ground state.", "In our tests on five chlorides and bromides, the gap in r²SCAN with a U was up to 1.5 eV too narrow.", "r²SCAN+U+rVV10 can choose the wrong magnetic order, or give one to a crystal that really has none."], "caution": "Some of these results are doubtful; see the notes after them.", "values": {"electron_mass_mₑ": 5.8, "electron_masses_by_direction_mₑ": {"in the ab plane": 3.9, "along c": "over 50"}, "electron_density_of_states_mass_mₑ": 8.9, "effective_density_of_conduction_states_at_300_K_per_cm3": 6.7e+20, "distance_to_the_next_conduction_band_of_its_spin_eV": 0.0, "hole_mass_mₑ": 3.6, "hole_masses_by_direction_mₑ": {"in the ab plane": 2.5, "along c": 28}, "hole_density_of_states_mass_mₑ": 7.7, "effective_density_of_valence_states_at_300_K_per_cm3": 5.4e+20, "distance_to_the_next_valence_band_of_its_spin_eV": 0.0}, "structure": {"cell": {"a": 6.43, "c": 18.416}, "sites": [["Fe", "6c", 0, 0, 0.1664], ["Br", "18f", 0.0009, 0.3529, 0.4202]], "relaxed_in": "r²SCAN+U+rVV10 (U = 2.5 eV on Fe)", "starting_structure": "a calculated one from the Materials Project"}, "ground_state": {"method": "r²SCAN+U+rVV10", "program": "dft", "energy_above_hull_meV_per_atom": 0, "magnetic_order": "antiferromagnetic"}, "notes_on_the_results": {"notes": ["Electrons: 3.87 mₑ in the ab plane and 610 along c, with a harmonic mean of 5.78. Their density-of-states mass, with all bands and valleys, is 8.92 mₑ. At the edge's own wavevector, the next band of its spin lies 0.11 eV higher. Among the states within 0.1 eV of the edge, that vertical distance falls to zero.", "Two bands of one spin meet at the valence top.", "The magnetic cell is twice as large as the crystal's primitive cell. That folds the bands, so the next band can be the same one, brought from another wavevector."], "on_the_method": {"known_error": "We have no test on magnets or on bands as narrow as its electrons' and holes', whose masses depend strongly on the functional and the U, and whose real carriers often hop as small polarons."}}, "run_times": {"this_property": ["r²SCAN+U+rVV10 single point with band energies, 5 runs (16 atoms, 100 k-points, spin-polarised): from 16 s (bands at 35 k-points) to 69 s (bands at 320 k-points) on 16 vCPUs (AMD EPYC), summing to 3.9 min.", "BoltzTraP2, band interpolation and Boltzmann transport (16 atoms, 32 bands, 400 irreducible k-points): 12 s on 4 vCPUs (Intel Xeon).", "Together these used 63 vCPU-minutes."]}}